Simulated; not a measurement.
{"formula": "BaSrHg4", "space_group": "P6/mmm", "property": "relaxed structure and formation energy", "method": {"name": "r²SCAN", "program": "our DFT code", "known_error": "On alloys and other crystals with few anions or none in our tests, it missed measured formation enthalpies by 0.05 eV per atom and volumes by 1.5% on average. Its competing phases and elements may have used any of our builds. Put on one zero, their energies agreed within 0.13 meV per atom in nine of ten, but about one magnetic run in fifty ended in another state."}, "notes": ["A learned potential took the relaxation's first steps, and DFT finished it. No distortion of lower symmetry was looked for, except any that an order of spins or orbitals brings, so the crystal may be unstable against one.", "The values with spin–orbit coupling rest on a further run, with no atom moved. All the others leave it out. In our tests on six compounds, our DFT code and VASP differed by 0.01 eV per atom on average in the coupling's effect on the formation energy.", "The hull is built from a list of measured and predicted phases of these elements, in the same method. Most of those were relaxed by a learned potential and then loosely by DFT, which in a few left the potential's cell as it was.", "The states at the Fermi level are averaged over about 0.1 eV."], "values": {"formation_energy_eV_per_atom": -0.572, "energy_above_hull_meV_per_atom": 0, "cohesive_energy_eV_per_atom": 1.52, "band_gap_eV": 0.0, "states_at_fermi_level_per_eV_per_atom": 0.73, "unenhanced_sommerfeld_coefficient_mJ_per_K2_per_mol_of_atoms": 1.73, "density_g_per_cm3": 9.3, "volume_Å3_per_atom": 30.58, "magnetic_order": "none", "formation_energy_with_spin_orbit_eV_per_atom": -0.631, "band_gap_with_spin_orbit_eV": 0.0, "states_at_fermi_level_with_spin_orbit_per_eV_per_atom": 0.73, "dimensions_of_bonding": 3, "is_polar": false, "nearest_neighbours_Å": {"Hg–Hg": 2.94, "Sr–Hg": 3.48, "Ba–Hg": 3.68}, "neighbours": {"Ba": "12 Hg at 3.68 Å and 2 Sr at 4.09 Å", "Sr": "12 Hg at 3.48 Å and 2 Ba at 4.09 Å", "Hg": "3 Hg at 2.94 Å, 3 Sr at 3.48 Å and 3 Ba at 3.68 Å"}, "lowest_mixture_of_other_formulas": [{"formula": "BaHg2", "space_group": "P6/mmm", "share_of_atoms": 0.5, "formation_energy_eV_per_atom": -0.583, "structure_is_from": "the Materials Project"}, {"formula": "SrHg2", "space_group": "P6/mmm", "share_of_atoms": 0.5, "formation_energy_eV_per_atom": -0.559, "structure_is_from": "the Materials Project"}], "energy_above_that_mixture_meV_per_atom": -1}, "structure": {"cell": {"a": 5.091, "c": 8.176}, "sites": [["Ba", "1a", 0, 0, 0], ["Sr", "1b", 0, 0, 0.5], ["Hg", "4h", "1/3", "2/3", 0.2712]], "relaxed_in": "r²SCAN", "before_relaxation": {"source": "a guess, made by putting other elements into another crystal's structure, and relaxing or resizing it with learned potentials", "space_group": "P6/mmm", "cell": {"a": 5.123, "c": 8.096}, "sites": [["Ba", "1a", 0, 0, 0], ["Sr", "1b", 0, 0, 0.5], ["Hg", "4h", "1/3", "2/3", 0.276]]}}, "notes_on_the_results": {"notes": ["The formation energy is relative to bcc Ba, fcc Sr (ferromagnetic in r²SCAN, unlike the real metal; the moments lower that metal by about 8 meV per Sr atom) and solid Hg.", "Learned potentials relaxed some other structures of this formula and put them higher, and DFT didn't calculate them, so one may still be lower. The nearest is in space group Imm2, and is estimated to lie about 10 meV per atom higher.", "The relaxed crystal is itself among the listed phases, one built by analogy with a form of BaCaHg₄.", "No lower state came from starting with parallel spins. The first, coarse run had moments, which died in the relaxation."]}, "run_times": {"relaxation_and_ground_state": ["The learned potential PET-MAD, first guess at the structure, which DFT may not use (6 atoms): 13 s on 4 vCPUs (AMD EPYC).", "Our DFT code, r²SCAN single point, 5 runs (6 atoms): from 11 s (75 k-points, spin-polarised) to 41 s (600 k-points) on 4 vCPUs (Intel Xeon), summing to 1.9 min.", "Our DFT code, r²SCAN relaxation, 2 runs (6 atoms, 320 k-points, spin-polarised, 5 steps): 18 to 19 s each on 16 vCPUs (Intel Xeon).", "Our DFT code, r²SCAN single point with band energies (6 atoms, 320 k-points, bands at 125 k-points): 37 s on 4 vCPUs (Intel Xeon).", "Our DFT code, r²SCAN single point with density of states (6 atoms, 144 k-points, 1,152-point k-mesh for the density of states): 15 s on 4 vCPUs (Intel Xeon).", "Our DFT code, r²SCAN+SOC single point with density of states (6 atoms, 144 k-points, 1,152-point k-mesh for the density of states): 15 s on 16 vCPUs (Intel Xeon).", "Together these used 26 vCPU-minutes."]}}